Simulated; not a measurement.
{"material": "amorphous La₀.₉Be₀.₁O₀.₈₈N₀.₃₈ on GaN", "family": "amorphous insulators on GaN and silicon carbide", "design": {"channel": "GaN", "host": "La", "guest": "Be", "share": 0.1, "nitrogen": 0.3}, "what": "one periodic stack of amorphous La₀.₉Be₀.₁O₀.₈₈N₀.₃₈ and GaN(0001), with two interfaces", "formula": "Be5Ga120La42H18N140O47", "method": "Quenched from the melt with the learned potential PET-MAD, and partly relaxed in r²SCAN with the channel's inner planes held. The barriers use this stack's line-up, HSE06 edges for the channel, and dielectric-dependent PBE0 edges for the vibrating glass. The channel is two mirrored halves, whose backs are capped with hydrogen and face each other across a gap.", "check_against_measurements": {"summary": "Barriers for holes were compared with 18 photoemission values from three groups, mostly of simple oxides on GaN. A change of insulator within one group's values was 0.63 eV off, against 1.03 eV for predicting no change, but among the metal oxides alone it was hardly better than predicting no change. Barriers for electrons failed the same check (1.6 eV off, no better than no change), and oxynitrides, the interface's own dipole and the other properties are unchecked.", "properties": {"barrier for holes": {"bar": "missed, with an error in a change of 0.63 eV, where 0.5 was allowed and predicting no change gives 1.03", "least_change_taken_as_resolved": "0.65 eV"}}, "failed": {"barrier for electrons": "an error in a change of 1.63 eV, against a bar of 0.50 and 1.60 for predicting no change"}}, "known_limit": "Against 12 measured cases on GaN and SiC, ten of this method's conduction edges were within about 0.8 eV, as often high as low. MgO's was about 3 eV too low, and that of an oxide of Al and Ti 1.5 eV too high. So a change in the barrier for electrons between insulators was no better than predicting none.", "caveats": ["By our own rule, a cell is partly crystallised if its cations' strongest Bragg peak is over half a perfect crystal's. Glassy ones have 0.15 to 0.4 of it, and some lie between.", "The hybrid's gaps of these glasses can miss those of real films by about 2 eV either way. Silica's is 9.9 eV against a measured 8.9 (Afanas'ev and Stesmans, 2000), and MgO's barriers on GaN are 2.3 eV for holes and 0.1 for electrons, against a measured 1.2 and 2.8 (Supardan and colleagues, 2019)."], "against_photoemission": "This very pair wasn't compared. In the check's La₂O₃ on GaN, the barrier for holes is 0.97 eV below one group's measured value. Nitrogen moves the valence edge, and this design may miss by another amount.", "quench_ps": 13.8, "partly_crystallised": false, "strongest_bragg_peak_of_the_cations": 0.308, "barriers_ev": {"electrons": 0.344, "holes": -0.335}, "r2scan_gap_at_one_k_point_ev": 1.419, "largest_force_left_ev_angstrom": 0.152, "structure_from_learned_potential": {"lattice_angstrom": [[9.567, 5.524, 0.0], [-9.567, 5.524, 0.0], [0.0, 0.0, 50.468]], "sites_fractional": [["Ga", 0.0132, 0.5128, 0.5603], ["Ga", 0.1651, 0.8234, 0.5505], ["Ga", 0.9983, 0.9919, 0.5567], ["Ga", 0.1676, 0.3319, 0.5476], ["Ga", 0.3563, 0.6657, 0.556], ["Ga", 0.3282, 0.1651, 0.5564], ["Ga", 0.5156, 0.4949, 0.556], ["Ga", 0.6783, 0.8382, 0.5576], ["Ga", 0.502, 0.0085, 0.557], ["Ga", 0.6712, 0.3465, 0.555], ["Ga", 0.8133, 0.6445, 0.5574], ["Ga", 0.8354, 0.175, 0.5574], ["N", 0.1841, 0.6661, 0.5432], ["N", 0.3282, 0.9977, 0.5437], ["N", 0.1615, 0.1602, 0.5428], ["N", 0.3428, 0.4935, 0.5428], ["N", 0.5108, 0.8423, 0.5447], ["N", 0.495, 0.3234, 0.5417], ["N", 0.6664, 0.6695, 0.542], ["N", 0.8403, 0.0074, 0.5437], ["N", 0.667, 0.1738, 0.5432], ["N", 0.8454, 0.5015, 0.543], ["N", 0.9923, 0.8195, 0.5448], ["N", 0.0056, 0.3427, 0.5437], ["Ga", 0.1681, 0.664, 0.5042], ["Ga", 0.3346, 0.0011, 0.5042], ["Ga", 0.1661, 0.1637, 0.5035], ["Ga", 0.3367, 0.5013, 0.5035], ["Ga", 0.5024, 0.8355, 0.5053], ["Ga", 0.4996, 0.3322, 0.5038], ["Ga", 0.6669, 0.6678, 0.504], ["Ga", 0.8337, 0.0011, 0.5051], ["Ga", 0.6667, 0.1679, 0.5048], ["Ga", 0.8353, 0.5004, 0.5046], ["Ga", 0.9971, 0.831, 0.5045], ["Ga", 0.9975, 0.3344, 0.5043], ["N", 0.0, 0.5, 0.4918], ["N", 0.1667, 0.8333, 0.4918], ["N", 0.0, 0.0, 0.4918], ["N", 0.1667, 0.3333, 0.4918], ["N", 0.3333, 0.6667, 0.4918], ["N", 0.3333, 0.1667, 0.4918], ["N", 0.5, 0.5, 0.4918], ["N", 0.6667, 0.8333, 0.4918], ["N", 0.5, 0.0, 0.4918], ["N", 0.6667, 0.3333, 0.4918], ["N", 0.8333, 0.6667, 0.4918], ["N", 0.8333, 0.1667, 0.4918], ["Ga", 0.0, 0.5, 0.453], ["Ga", 0.1667, 0.8333, 0.453], ["Ga", 0.0, 0.0, 0.453], ["Ga", 0.1667, 0.3333, 0.453], ["Ga", 0.3333, 0.6667, 0.453], ["Ga", 0.3333, 0.1667, 0.453], ["Ga", 0.5, 0.5, 0.453], ["Ga", 0.6667, 0.8333, 0.453], ["Ga", 0.5, 0.0, 0.453], ["Ga", 0.6667, 0.3333, 0.453], ["Ga", 0.8333, 0.6667, 0.453], ["Ga", 0.8333, 0.1667, 0.453], ["N", 0.1667, 0.6667, 0.4403], ["N", 0.3333, 1.0, 0.4403], ["N", 0.1667, 0.1667, 0.4403], ["N", 0.3333, 0.5, 0.4403], ["N", 0.5, 0.8333, 0.4403], ["N", 0.5, 0.3333, 0.4403], ["N", 0.6667, 0.6667, 0.4403], ["N", 0.8333, 1.0, 0.4403], ["N", 0.6667, 0.1667, 0.4403], ["N", 0.8333, 0.5, 0.4403], ["N", 0.0, 0.8333, 0.4403], ["N", 1.0, 0.3333, 0.4403], ["Ga", 0.1667, 0.6667, 0.4016], ["Ga", 0.3333, 1.0, 0.4016], ["Ga", 0.1667, 0.1667, 0.4016], ["Ga", 0.3333, 0.5, 0.4016], ["Ga", 0.5, 0.8333, 0.4016], ["Ga", 0.5, 0.3333, 0.4016], ["Ga", 0.6667, 0.6667, 0.4016], ["Ga", 0.8333, 1.0, 0.4016], ["Ga", 0.6667, 0.1667, 0.4016], ["Ga", 0.8333, 0.5, 0.4016], ["Ga", 0.0, 0.8333, 0.4016], ["Ga", 1.0, 0.3333, 0.4016], ["N", 0.0, 0.5, 0.3889], ["N", 0.1667, 0.8333, 0.3889], ["N", 0.0, 0.0, 0.3889], ["N", 0.1667, 0.3333, 0.3889], ["N", 0.3333, 0.6667, 0.3889], ["N", 0.3333, 0.1667, 0.3889], ["N", 0.5, 0.5, 0.3889], ["N", 0.6667, 0.8333, 0.3889], ["N", 0.5, 0.0, 0.3889], ["N", 0.6667, 0.3333, 0.3889], ["N", 0.8333, 0.6667, 0.3889], ["N", 0.8333, 0.1667, 0.3889], ["Ga", 0.0, 0.5, 0.3501], ["Ga", 0.1667, 0.8333, 0.3501], ["Ga", 0.0, 0.0, 0.3501], ["Ga", 0.1667, 0.3333, 0.3501], ["Ga", 0.3333, 0.6667, 0.3501], ["Ga", 0.3333, 0.1667, 0.3501], ["Ga", 0.5, 0.5, 0.3501], ["Ga", 0.6667, 0.8333, 0.3501], ["Ga", 0.5, 0.0, 0.3501], ["Ga", 0.6667, 0.3333, 0.3501], ["Ga", 0.8333, 0.6667, 0.3501], ["Ga", 0.8333, 0.1667, 0.3501], ["N", 0.1667, 0.6667, 0.3374], ["N", 0.3333, 1.0, 0.3374], ["N", 0.1667, 0.1667, 0.3374], ["N", 0.3333, 0.5, 0.3374], ["N", 0.5, 0.8333, 0.3374], ["N", 0.5, 0.3333, 0.3374], ["N", 0.6667, 0.6667, 0.3374], ["N", 0.8333, 1.0, 0.3374], ["N", 0.6667, 0.1667, 0.3374], ["N", 0.8333, 0.5, 0.3374], ["N", 0.0, 0.8333, 0.3374], ["N", 1.0, 0.3333, 0.3374], ["H", 0.3333, 1.0, 0.3172], ["H", 0.1667, 0.1667, 0.3172], ["H", 0.3333, 0.5, 0.3172], ["H", 0.5, 0.8333, 0.3172], ["H", 0.6667, 0.6667, 0.3172], ["H", 0.6667, 0.1667, 0.3172], ["H", 0.8333, 0.5, 0.3172], ["H", 0.0, 0.8333, 0.3172], ["H", 1.0, 0.3333, 0.3172], ["Ga", 0.9926, 0.4905, 0.9999], ["Ga", 0.1654, 0.8399, 0.9998], ["Ga", 0.0004, 0.013, 0.997], ["Ga", 0.1652, 0.3297, 0.0058], ["Ga", 0.3312, 0.6709, 0.0005], ["Ga", 0.3457, 0.1606, 0.0004], ["Ga", 0.4883, 0.4892, 0.9986], ["Ga", 0.6627, 0.8192, 0.9984], ["Ga", 0.5209, 0.0072, 0.998], ["Ga", 0.6682, 0.3392, 0.0018], ["Ga", 0.8377, 0.6625, 0.9973], ["Ga", 0.8015, 0.1436, 0.0002], ["N", 0.1604, 0.6639, 0.0109], ["N", 0.3424, 0.994, 0.0122], ["N", 0.1758, 0.1666, 0.0124], ["N", 0.328, 0.502, 0.0137], ["N", 0.5025, 0.832, 0.012], ["N", 0.4985, 0.3335, 0.0134], ["N", 0.6641, 0.6548, 0.0115], ["N", 0.8257, 0.9905, 0.0122], ["N", 0.6621, 0.174, 0.0159], ["N", 0.8371, 0.5014, 0.0139], ["N", 0.9973, 0.8405, 0.0113], ["N", 0.9895, 0.3188, 0.0109], ["Ga", 0.1658, 0.6667, 0.0509], ["Ga", 0.3355, 0.999, 0.0511], ["Ga", 0.1676, 0.1643, 0.0518], ["Ga", 0.3349, 0.5019, 0.0524], ["Ga", 0.5015, 0.8344, 0.051], ["Ga", 0.5, 0.3338, 0.0517], ["Ga", 0.6671, 0.6652, 0.0504], ["Ga", 0.8324, 0.9978, 0.051], ["Ga", 0.6656, 0.1673, 0.053], ["Ga", 0.8335, 0.5008, 0.0518], ["Ga", 0.9986, 0.8339, 0.0504], ["Ga", 0.9968, 0.3314, 0.0517], ["N", 0.0, 0.5, 0.0641], ["N", 0.1667, 0.8333, 0.0641], ["N", 0.0, 0.0, 0.0641], ["N", 0.1667, 0.3333, 0.0641], ["N", 0.3333, 0.6667, 0.0641], ["N", 0.3333, 0.1667, 0.0641], ["N", 0.5, 0.5, 0.0641], ["N", 0.6667, 0.8333, 0.0641], ["N", 0.5, 0.0, 0.0641], ["N", 0.6667, 0.3333, 0.0641], ["N", 0.8333, 0.6667, 0.0641], ["N", 0.8333, 0.1667, 0.0641], ["Ga", 0.0, 0.5, 0.1029], ["Ga", 0.1667, 0.8333, 0.1029], ["Ga", 0.0, 0.0, 0.1029], ["Ga", 0.1667, 0.3333, 0.1029], ["Ga", 0.3333, 0.6667, 0.1029], ["Ga", 0.3333, 0.1667, 0.1029], ["Ga", 0.5, 0.5, 0.1029], ["Ga", 0.6667, 0.8333, 0.1029], ["Ga", 0.5, 0.0, 0.1029], ["Ga", 0.6667, 0.3333, 0.1029], ["Ga", 0.8333, 0.6667, 0.1029], ["Ga", 0.8333, 0.1667, 0.1029], ["N", 0.1667, 0.6667, 0.1156], ["N", 0.3333, 1.0, 0.1156], ["N", 0.1667, 0.1667, 0.1156], ["N", 0.3333, 0.5, 0.1156], ["N", 0.5, 0.8333, 0.1156], ["N", 0.5, 0.3333, 0.1156], ["N", 0.6667, 0.6667, 0.1156], ["N", 0.8333, 1.0, 0.1156], ["N", 0.6667, 0.1667, 0.1156], ["N", 0.8333, 0.5, 0.1156], ["N", 0.0, 0.8333, 0.1156], ["N", 1.0, 0.3333, 0.1156], ["Ga", 0.1667, 0.6667, 0.1544], ["Ga", 0.3333, 1.0, 0.1544], ["Ga", 0.1667, 0.1667, 0.1544], ["Ga", 0.3333, 0.5, 0.1544], ["Ga", 0.5, 0.8333, 0.1544], ["Ga", 0.5, 0.3333, 0.1544], ["Ga", 0.6667, 0.6667, 0.1544], ["Ga", 0.8333, 1.0, 0.1544], ["Ga", 0.6667, 0.1667, 0.1544], ["Ga", 0.8333, 0.5, 0.1544], ["Ga", 0.0, 0.8333, 0.1544], ["Ga", 1.0, 0.3333, 0.1544], ["N", 0.0, 0.5, 0.1671], ["N", 0.1667, 0.8333, 0.1671], ["N", 0.0, 0.0, 0.1671], ["N", 0.1667, 0.3333, 0.1671], ["N", 0.3333, 0.6667, 0.1671], ["N", 0.3333, 0.1667, 0.1671], ["N", 0.5, 0.5, 0.1671], ["N", 0.6667, 0.8333, 0.1671], ["N", 0.5, 0.0, 0.1671], ["N", 0.6667, 0.3333, 0.1671], ["N", 0.8333, 0.6667, 0.1671], ["N", 0.8333, 0.1667, 0.1671], ["Ga", 0.0, 0.5, 0.2058], ["Ga", 0.1667, 0.8333, 0.2058], ["Ga", 0.0, 0.0, 0.2058], ["Ga", 0.1667, 0.3333, 0.2058], ["Ga", 0.3333, 0.6667, 0.2058], ["Ga", 0.3333, 0.1667, 0.2058], ["Ga", 0.5, 0.5, 0.2058], ["Ga", 0.6667, 0.8333, 0.2058], ["Ga", 0.5, 0.0, 0.2058], ["Ga", 0.6667, 0.3333, 0.2058], ["Ga", 0.8333, 0.6667, 0.2058], ["Ga", 0.8333, 0.1667, 0.2058], ["N", 0.1667, 0.6667, 0.2185], ["N", 0.3333, 1.0, 0.2185], ["N", 0.1667, 0.1667, 0.2185], ["N", 0.3333, 0.5, 0.2185], ["N", 0.5, 0.8333, 0.2185], ["N", 0.5, 0.3333, 0.2185], ["N", 0.6667, 0.6667, 0.2185], ["N", 0.8333, 1.0, 0.2185], ["N", 0.6667, 0.1667, 0.2185], ["N", 0.8333, 0.5, 0.2185], ["N", 0.0, 0.8333, 0.2185], ["N", 1.0, 0.3333, 0.2185], ["H", 0.3333, 1.0, 0.2387], ["H", 0.1667, 0.1667, 0.2387], ["H", 0.3333, 0.5, 0.2387], ["H", 0.5, 0.8333, 0.2387], ["H", 0.6667, 0.6667, 0.2387], ["H", 0.6667, 0.1667, 0.2387], ["H", 0.8333, 0.5, 0.2387], ["H", 0.0, 0.8333, 0.2387], ["H", 1.0, 0.3333, 0.2387], ["La", 0.4978, 0.3309, 0.8642], ["O", 0.4192, 0.6324, 0.5892], ["La", 0.9191, 0.5794, 0.8837], ["O", 0.4412, 0.0218, 0.6943], ["O", 0.3505, 0.6802, 0.9624], ["La", 0.032, 0.8867, 0.7555], ["La", 0.9141, 0.1986, 0.8728], ["O", 0.9038, 0.958, 0.8604], ["O", 0.1167, 0.3644, 0.6369], ["O", 0.0165, 0.973, 0.5931], ["O", 0.1612, 0.5895, 0.8958], ["O", 0.6957, 0.5494, 0.8506], ["La", 0.1011, 0.9607, 0.8723], ["O", 0.9312, 0.1868, 0.6923], ["O", 0.5714, 0.927, 0.7671], ["La", 0.9715, 0.8553, 0.9397], ["La", 0.8636, 0.9421, 0.6752], ["O", 0.8839, 0.3833, 0.8555], ["O", 0.0828, 0.2387, 0.8361], ["O", 0.4224, 0.6052, 0.6551], ["O", 0.8037, 0.4379, 0.9205], ["O", 0.0163, 0.6933, 0.7279], ["La", 0.6832, 0.7538, 0.8683], ["La", 0.9605, 0.1738, 0.7426], ["N", 0.3487, 0.4227, 0.8555], ["La", 0.6169, 0.6391, 0.6171], ["O", 0.1182, 0.1298, 0.7695], ["La", 0.933, 0.0396, 0.8121], ["O", 0.306, 0.8127, 0.637], ["N", 0.4544, 0.3248, 0.9088], ["O", 0.8735, 0.9271, 0.7281], ["La", 0.318, 0.8101, 0.8808], ["La", 0.5575, 0.9419, 0.8142], ["La", 0.1651, 0.6207, 0.7475], ["O", 0.3408, 0.7772, 0.833], ["La", 0.9214, 0.2203, 0.9444], ["O", 0.9733, 0.4606, 0.9627], ["La", 0.3538, 0.5559, 0.8185], ["N", 0.4841, 0.7285, 0.8921], ["N", 0.2913, 0.3192, 0.6999], ["Be", 0.4572, 0.6278, 0.9615], ["N", 0.7213, 0.8395, 0.5941], ["Be", 0.7002, 0.0843, 0.764], ["N", 0.2449, 0.9089, 0.7773], ["N", 0.8589, 0.6391, 0.9603], ["Be", 0.8366, 0.474, 0.9529], ["O", 0.7761, 0.0948, 0.9101], ["O", 0.3843, 0.1593, 0.9642], ["La", 0.5159, 0.4818, 0.68], ["Be", 0.2274, 0.2696, 0.8452], ["La", 0.4315, 0.9964, 0.742], ["N", 0.0535, 0.5898, 0.5956], ["La", 0.7014, 0.6015, 0.8057], ["O", 0.3159, 0.1909, 0.5922], ["La", 0.2637, 0.5948, 0.621], ["O", 0.5572, 0.1644, 0.8112], ["O", 0.7164, 0.4059, 0.6981], ["N", 0.6406, 0.9059, 0.6893], ["O", 0.0669, 0.7701, 0.8501], ["N", 0.4248, 0.4696, 0.9615], ["La", 0.4093, 0.8038, 0.6788], ["O", 0.4395, 0.9609, 0.9153], ["La", 0.1348, 0.7332, 0.8108], ["La", 0.1505, 0.6777, 0.9418], ["La", 0.5221, 0.2441, 0.6146], ["O", 0.6191, 0.7476, 0.9621], ["La", 0.1388, 0.3827, 0.6854], ["O", 0.683, 0.3637, 0.9655], ["La", 0.6235, 0.801, 0.7323], ["O", 0.5621, 0.5599, 0.7272], ["O", 0.4967, 0.0382, 0.5926], ["N", 0.6552, 0.4896, 0.5842], ["La", 0.6778, 0.3737, 0.7452], ["O", 0.1287, 0.4112, 0.7323], ["N", 0.0168, 0.0814, 0.9613], ["O", 0.0246, 0.5964, 0.6561], ["O", 0.4526, 0.4452, 0.792], ["O", 0.1113, 0.97, 0.6561], ["N", 0.0992, 0.8151, 0.906], ["La", 0.3515, 0.1526, 0.7951], ["La", 0.807, 0.3007, 0.813], ["La", 0.3017, 0.12, 0.6836], ["N", 0.4103, 0.2762, 0.6499], ["La", 0.5596, 0.1882, 0.9345], ["O", 0.2747, 0.1537, 0.843], ["La", 0.6699, 0.0166, 0.6169], ["O", 0.5961, 0.7395, 0.8207], ["N", 0.833, 0.1336, 0.7829], ["La", 0.8927, 0.6184, 0.6878], ["La", 0.3067, 0.488, 0.897], ["O", 0.7582, 0.08, 0.8375], ["N", 0.6947, 0.1669, 0.7379], ["O", 0.1638, 0.8563, 0.9636], ["O", 0.7989, 0.4755, 0.7862], ["Be", 0.8752, 0.941, 0.6071], ["La", 0.642, 0.5392, 0.9357], ["O", 0.0978, 0.276, 0.9111], ["La", 0.1399, 0.163, 0.6246], ["N", 0.6755, 0.0732, 0.9677], ["La", 0.2647, 0.2449, 0.9432], ["O", 0.7888, 0.711, 0.9042], ["La", 0.3445, 0.3732, 0.7463], ["N", 0.8294, 0.2124, 0.5929], ["O", 0.6885, 0.2104, 0.6429], ["N", 0.8872, 0.0258, 0.6336], ["N", 0.4377, 0.2189, 0.7497], ["O", 0.7513, 0.6739, 0.6594], ["La", 0.101, 0.791, 0.6264], ["O", 0.9066, 0.8126, 0.7933], ["La", 0.5921, 0.8918, 0.9299], ["La", 0.6998, 0.1636, 0.6901], ["La", 0.9117, 0.3781, 0.6243], ["O", 0.1812, 0.5671, 0.7908], ["O", 0.3713, 0.7425, 0.7241]]}, "structure_after_r2scan": {"lattice_angstrom": [[9.567, 5.524, 0.0], [-9.567, 5.524, 0.0], [0.0, 0.0, 50.468]], "sites_fractional": [["Ga", 0.0105, 0.5158, 0.558], ["Ga", 0.15, 0.8029, 0.5577], ["Ga", 0.9954, 0.9913, 0.5564], ["Ga", 0.1707, 0.3332, 0.5477], ["Ga", 0.3514, 0.6638, 0.5554], ["Ga", 0.3233, 0.1594, 0.5574], ["Ga", 0.52, 0.4968, 0.5567], ["Ga", 0.6739, 0.843, 0.5578], ["Ga", 0.4944, 0.0076, 0.5564], ["Ga", 0.6755, 0.335, 0.5555], ["Ga", 0.8127, 0.6463, 0.5586], ["Ga", 0.8359, 0.1815, 0.5569], ["N", 0.1834, 0.6625, 0.5418], ["N", 0.316, 0.9879, 0.5451], ["N", 0.1606, 0.1599, 0.5426], ["N", 0.3462, 0.4938, 0.5431], ["N", 0.5056, 0.8417, 0.5445], ["N", 0.4981, 0.3212, 0.5437], ["N", 0.6664, 0.6733, 0.5425], ["N", 0.8393, 0.011, 0.544], ["N", 0.6646, 0.1659, 0.5418], ["N", 0.839, 0.5, 0.5429], ["N", 0.9893, 0.8194, 0.5452], ["N", 0.0085, 0.3447, 0.5434], ["Ga", 0.1689, 0.6664, 0.5042], ["Ga", 0.3305, 0.9974, 0.5056], ["Ga", 0.1658, 0.1632, 0.5036], ["Ga", 0.3373, 0.5018, 0.5038], ["Ga", 0.5019, 0.8357, 0.5053], ["Ga", 0.4995, 0.3314, 0.5049], ["Ga", 0.6675, 0.6685, 0.5045], ["Ga", 0.8337, 0.0015, 0.5053], ["Ga", 0.6659, 0.1665, 0.5041], ["Ga", 0.8342, 0.5006, 0.5045], ["Ga", 0.998, 0.8303, 0.5056], ["Ga", 0.9984, 0.335, 0.5041], ["N", 0.0, 0.5, 0.4918], ["N", 0.1667, 0.8333, 0.4918], ["N", 0.0, 0.0, 0.4918], ["N", 0.1667, 0.3333, 0.4918], ["N", 0.3333, 0.6667, 0.4918], ["N", 0.3333, 0.1667, 0.4918], ["N", 0.5, 0.5, 0.4918], ["N", 0.6667, 0.8333, 0.4918], ["N", 0.5, 0.0, 0.4918], ["N", 0.6667, 0.3333, 0.4918], ["N", 0.8333, 0.6667, 0.4918], ["N", 0.8333, 0.1667, 0.4918], ["Ga", 0.0, 0.5, 0.453], ["Ga", 0.1667, 0.8333, 0.453], ["Ga", 0.0, 0.0, 0.453], ["Ga", 0.1667, 0.3333, 0.453], ["Ga", 0.3333, 0.6667, 0.453], ["Ga", 0.3333, 0.1667, 0.453], ["Ga", 0.5, 0.5, 0.453], ["Ga", 0.6667, 0.8333, 0.453], ["Ga", 0.5, 0.0, 0.453], ["Ga", 0.6667, 0.3333, 0.453], ["Ga", 0.8333, 0.6667, 0.453], ["Ga", 0.8333, 0.1667, 0.453], ["N", 0.1667, 0.6667, 0.4403], ["N", 0.3333, 1.0, 0.4403], ["N", 0.1667, 0.1667, 0.4403], ["N", 0.3333, 0.5, 0.4403], ["N", 0.5, 0.8333, 0.4403], ["N", 0.5, 0.3333, 0.4403], ["N", 0.6667, 0.6667, 0.4403], ["N", 0.8333, 1.0, 0.4403], ["N", 0.6667, 0.1667, 0.4403], ["N", 0.8333, 0.5, 0.4403], ["N", 0.0, 0.8333, 0.4403], ["N", 1.0, 0.3333, 0.4403], ["Ga", 0.1667, 0.6667, 0.4016], ["Ga", 0.3333, 1.0, 0.4016], ["Ga", 0.1667, 0.1667, 0.4016], ["Ga", 0.3333, 0.5, 0.4016], ["Ga", 0.5, 0.8333, 0.4016], ["Ga", 0.5, 0.3333, 0.4016], ["Ga", 0.6667, 0.6667, 0.4016], ["Ga", 0.8333, 1.0, 0.4016], ["Ga", 0.6667, 0.1667, 0.4016], ["Ga", 0.8333, 0.5, 0.4016], ["Ga", 0.0, 0.8333, 0.4016], ["Ga", 1.0, 0.3333, 0.4016], ["N", 0.0, 0.5, 0.3889], ["N", 0.1667, 0.8333, 0.3889], ["N", 0.0, 0.0, 0.3889], ["N", 0.1667, 0.3333, 0.3889], ["N", 0.3333, 0.6667, 0.3889], ["N", 0.3333, 0.1667, 0.3889], ["N", 0.5, 0.5, 0.3889], ["N", 0.6667, 0.8333, 0.3889], ["N", 0.5, 0.0, 0.3889], ["N", 0.6667, 0.3333, 0.3889], ["N", 0.8333, 0.6667, 0.3889], ["N", 0.8333, 0.1667, 0.3889], ["Ga", 0.0, 0.5, 0.3501], ["Ga", 0.1667, 0.8333, 0.3501], ["Ga", 0.0, 0.0, 0.3501], ["Ga", 0.1667, 0.3333, 0.3501], ["Ga", 0.3333, 0.6667, 0.3501], ["Ga", 0.3333, 0.1667, 0.3501], ["Ga", 0.5, 0.5, 0.3501], ["Ga", 0.6667, 0.8333, 0.3501], ["Ga", 0.5, 0.0, 0.3501], ["Ga", 0.6667, 0.3333, 0.3501], ["Ga", 0.8333, 0.6667, 0.3501], ["Ga", 0.8333, 0.1667, 0.3501], ["N", 0.1667, 0.6667, 0.3374], ["N", 0.3333, 1.0, 0.3374], ["N", 0.1667, 0.1667, 0.3374], ["N", 0.3333, 0.5, 0.3374], ["N", 0.5, 0.8333, 0.3374], ["N", 0.5, 0.3333, 0.3374], ["N", 0.6667, 0.6667, 0.3374], ["N", 0.8333, 1.0, 0.3374], ["N", 0.6667, 0.1667, 0.3374], ["N", 0.8333, 0.5, 0.3374], ["N", 0.0, 0.8333, 0.3374], ["N", 1.0, 0.3333, 0.3374], ["H", 0.3333, 1.0, 0.3172], ["H", 0.1667, 0.1667, 0.3172], ["H", 0.3333, 0.5, 0.3172], ["H", 0.5, 0.8333, 0.3172], ["H", 0.6667, 0.6667, 0.3172], ["H", 0.6667, 0.1667, 0.3172], ["H", 0.8333, 0.5, 0.3172], ["H", 0.0, 0.8333, 0.3172], ["H", 1.0, 0.3333, 0.3172], ["Ga", 0.9938, 0.4955, 0.9999], ["Ga", 0.1652, 0.844, 0.0004], ["Ga", 0.0028, 0.0193, 0.9978], ["Ga", 0.165, 0.3288, 0.0037], ["Ga", 0.3298, 0.6728, 0.0009], ["Ga", 0.3463, 0.1645, 0.9994], ["Ga", 0.4869, 0.4914, 0.9983], ["Ga", 0.661, 0.8225, 0.9985], ["Ga", 0.5229, 0.0107, 0.998], ["Ga", 0.6695, 0.3418, 0.0012], ["Ga", 0.8368, 0.667, 0.9976], ["Ga", 0.8037, 0.1467, 0.0007], ["N", 0.1606, 0.6681, 0.0114], ["N", 0.3438, 0.9984, 0.0119], ["N", 0.1781, 0.1693, 0.013], ["N", 0.3262, 0.5028, 0.0134], ["N", 0.5014, 0.8342, 0.0123], ["N", 0.4999, 0.3365, 0.0129], ["N", 0.6623, 0.6577, 0.0115], ["N", 0.8258, 0.9924, 0.0125], ["N", 0.6632, 0.1774, 0.016], ["N", 0.8374, 0.5048, 0.0138], ["N", 0.9973, 0.844, 0.0117], ["N", 0.9907, 0.3224, 0.0106], ["Ga", 0.1657, 0.6671, 0.051], ["Ga", 0.336, 0.0002, 0.0507], ["Ga", 0.1683, 0.1654, 0.0517], ["Ga", 0.334, 0.5013, 0.0519], ["Ga", 0.5013, 0.8346, 0.051], ["Ga", 0.5001, 0.3341, 0.0513], ["Ga", 0.6666, 0.6652, 0.0503], ["Ga", 0.8323, 0.9978, 0.0511], ["Ga", 0.6655, 0.1678, 0.0529], ["Ga", 0.8334, 0.501, 0.0516], ["Ga", 0.9982, 0.8344, 0.0504], ["Ga", 0.9975, 0.3317, 0.0511], ["N", 0.0, 0.5, 0.0641], ["N", 0.1667, 0.8333, 0.0641], ["N", 0.0, 0.0, 0.0641], ["N", 0.1667, 0.3333, 0.0641], ["N", 0.3333, 0.6667, 0.0641], ["N", 0.3333, 0.1667, 0.0641], ["N", 0.5, 0.5, 0.0641], ["N", 0.6667, 0.8333, 0.0641], ["N", 0.5, 0.0, 0.0641], ["N", 0.6667, 0.3333, 0.0641], ["N", 0.8333, 0.6667, 0.0641], ["N", 0.8333, 0.1667, 0.0641], ["Ga", 0.0, 0.5, 0.1029], ["Ga", 0.1667, 0.8333, 0.1029], ["Ga", 0.0, 0.0, 0.1029], ["Ga", 0.1667, 0.3333, 0.1029], ["Ga", 0.3333, 0.6667, 0.1029], ["Ga", 0.3333, 0.1667, 0.1029], ["Ga", 0.5, 0.5, 0.1029], ["Ga", 0.6667, 0.8333, 0.1029], ["Ga", 0.5, 0.0, 0.1029], ["Ga", 0.6667, 0.3333, 0.1029], ["Ga", 0.8333, 0.6667, 0.1029], ["Ga", 0.8333, 0.1667, 0.1029], ["N", 0.1667, 0.6667, 0.1156], ["N", 0.3333, 1.0, 0.1156], ["N", 0.1667, 0.1667, 0.1156], ["N", 0.3333, 0.5, 0.1156], ["N", 0.5, 0.8333, 0.1156], ["N", 0.5, 0.3333, 0.1156], ["N", 0.6667, 0.6667, 0.1156], ["N", 0.8333, 1.0, 0.1156], ["N", 0.6667, 0.1667, 0.1156], ["N", 0.8333, 0.5, 0.1156], ["N", 0.0, 0.8333, 0.1156], ["N", 1.0, 0.3333, 0.1156], ["Ga", 0.1667, 0.6667, 0.1544], ["Ga", 0.3333, 1.0, 0.1544], ["Ga", 0.1667, 0.1667, 0.1544], ["Ga", 0.3333, 0.5, 0.1544], ["Ga", 0.5, 0.8333, 0.1544], ["Ga", 0.5, 0.3333, 0.1544], ["Ga", 0.6667, 0.6667, 0.1544], ["Ga", 0.8333, 1.0, 0.1544], ["Ga", 0.6667, 0.1667, 0.1544], ["Ga", 0.8333, 0.5, 0.1544], ["Ga", 0.0, 0.8333, 0.1544], ["Ga", 1.0, 0.3333, 0.1544], ["N", 0.0, 0.5, 0.1671], ["N", 0.1667, 0.8333, 0.1671], ["N", 0.0, 0.0, 0.1671], ["N", 0.1667, 0.3333, 0.1671], ["N", 0.3333, 0.6667, 0.1671], ["N", 0.3333, 0.1667, 0.1671], ["N", 0.5, 0.5, 0.1671], ["N", 0.6667, 0.8333, 0.1671], ["N", 0.5, 0.0, 0.1671], ["N", 0.6667, 0.3333, 0.1671], ["N", 0.8333, 0.6667, 0.1671], ["N", 0.8333, 0.1667, 0.1671], ["Ga", 0.0, 0.5, 0.2058], ["Ga", 0.1667, 0.8333, 0.2058], ["Ga", 0.0, 0.0, 0.2058], ["Ga", 0.1667, 0.3333, 0.2058], ["Ga", 0.3333, 0.6667, 0.2058], ["Ga", 0.3333, 0.1667, 0.2058], ["Ga", 0.5, 0.5, 0.2058], ["Ga", 0.6667, 0.8333, 0.2058], ["Ga", 0.5, 0.0, 0.2058], ["Ga", 0.6667, 0.3333, 0.2058], ["Ga", 0.8333, 0.6667, 0.2058], ["Ga", 0.8333, 0.1667, 0.2058], ["N", 0.1667, 0.6667, 0.2185], ["N", 0.3333, 1.0, 0.2185], ["N", 0.1667, 0.1667, 0.2185], ["N", 0.3333, 0.5, 0.2185], ["N", 0.5, 0.8333, 0.2185], ["N", 0.5, 0.3333, 0.2185], ["N", 0.6667, 0.6667, 0.2185], ["N", 0.8333, 1.0, 0.2185], ["N", 0.6667, 0.1667, 0.2185], ["N", 0.8333, 0.5, 0.2185], ["N", 0.0, 0.8333, 0.2185], ["N", 1.0, 0.3333, 0.2185], ["H", 0.3333, 1.0, 0.2387], ["H", 0.1667, 0.1667, 0.2387], ["H", 0.3333, 0.5, 0.2387], ["H", 0.5, 0.8333, 0.2387], ["H", 0.6667, 0.6667, 0.2387], ["H", 0.6667, 0.1667, 0.2387], ["H", 0.8333, 0.5, 0.2387], ["H", 0.0, 0.8333, 0.2387], ["H", 1.0, 0.3333, 0.2387], ["La", 0.485, 0.3523, 0.861], ["O", 0.3972, 0.6366, 0.5905], ["La", 0.9133, 0.6086, 0.883], ["O", 0.4305, 0.0703, 0.6933], ["O", 0.345, 0.6835, 0.9628], ["La", 0.013, 0.9302, 0.7549], ["La", 0.8953, 0.2285, 0.8732], ["O", 0.8817, 0.9937, 0.861], ["O", 0.0934, 0.4106, 0.6346], ["O", 0.0005, 0.9852, 0.5937], ["O", 0.1498, 0.6122, 0.8942], ["O", 0.6759, 0.5763, 0.8477], ["La", 0.0782, 0.9893, 0.8728], ["O", 0.9179, 0.2311, 0.6915], ["O", 0.5489, 0.9685, 0.7664], ["La", 0.9689, 0.8705, 0.9402], ["La", 0.8515, 0.9884, 0.6755], ["O", 0.8669, 0.4146, 0.8557], ["O", 0.0682, 0.2799, 0.8362], ["O", 0.3981, 0.6469, 0.6556], ["O", 0.8132, 0.4662, 0.9205], ["O", 0.0102, 0.7433, 0.7256], ["La", 0.6676, 0.7762, 0.8679], ["La", 0.9402, 0.2182, 0.7423], ["N", 0.3357, 0.448, 0.8557], ["La", 0.6005, 0.6638, 0.6176], ["O", 0.0937, 0.169, 0.769], ["La", 0.9162, 0.082, 0.8118], ["O", 0.304, 0.8667, 0.635], ["N", 0.4639, 0.3324, 0.907], ["O", 0.8579, 0.971, 0.7265], ["La", 0.3135, 0.8406, 0.8824], ["La", 0.5425, 0.9797, 0.8138], ["La", 0.1494, 0.6637, 0.7471], ["O", 0.3262, 0.8218, 0.8339], ["La", 0.9216, 0.2365, 0.9449], ["O", 0.98, 0.4771, 0.9626], ["La", 0.3294, 0.588, 0.8199], ["N", 0.4705, 0.7472, 0.8928], ["N", 0.2755, 0.365, 0.6985], ["Be", 0.4513, 0.631, 0.9613], ["N", 0.7049, 0.8636, 0.5949], ["Be", 0.6786, 0.1244, 0.7634], ["N", 0.2261, 0.9559, 0.777], ["N", 0.855, 0.6504, 0.9605], ["Be", 0.8407, 0.4906, 0.9526], ["O", 0.7569, 0.1294, 0.9116], ["O", 0.3863, 0.1699, 0.9634], ["La", 0.5048, 0.5336, 0.6804], ["Be", 0.2087, 0.2981, 0.8451], ["La", 0.4127, 0.0411, 0.7411], ["N", 0.0613, 0.6599, 0.5891], ["La", 0.6779, 0.6396, 0.8039], ["O", 0.2951, 0.1911, 0.5927], ["La", 0.2523, 0.6421, 0.6207], ["O", 0.5333, 0.2088, 0.8153], ["O", 0.7137, 0.456, 0.6971], ["N", 0.6291, 0.953, 0.6876], ["O", 0.0317, 0.7986, 0.8494], ["N", 0.4192, 0.4718, 0.9613], ["La", 0.3969, 0.8514, 0.6779], ["O", 0.431, 0.9681, 0.9195], ["La", 0.1259, 0.7815, 0.8112], ["La", 0.1529, 0.6962, 0.9413], ["La", 0.5086, 0.2766, 0.614], ["O", 0.612, 0.7502, 0.9623], ["La", 0.1252, 0.4299, 0.6842], ["O", 0.6918, 0.3685, 0.965], ["La", 0.6074, 0.847, 0.732], ["O", 0.5451, 0.6058, 0.7274], ["O", 0.5015, 0.0697, 0.5906], ["N", 0.6586, 0.5112, 0.5867], ["La", 0.6651, 0.4182, 0.744], ["O", 0.1089, 0.4547, 0.7313], ["N", 0.0248, 0.1022, 0.9629], ["O", 0.0145, 0.6482, 0.6513], ["O", 0.4268, 0.4904, 0.7909], ["O", 0.1092, 0.0274, 0.6541], ["N", 0.0995, 0.8464, 0.906], ["La", 0.3319, 0.1939, 0.7949], ["La", 0.7839, 0.3409, 0.8138], ["La", 0.2973, 0.1751, 0.6816], ["N", 0.4198, 0.337, 0.6495], ["La", 0.5705, 0.2064, 0.9318], ["O", 0.2437, 0.1747, 0.842], ["La", 0.6743, 0.0638, 0.6161], ["O", 0.5729, 0.7739, 0.8214], ["N", 0.8081, 0.171, 0.7828], ["La", 0.8872, 0.6659, 0.6856], ["La", 0.2904, 0.5082, 0.8969], ["O", 0.7389, 0.1197, 0.8376], ["N", 0.6776, 0.2086, 0.7371], ["O", 0.1587, 0.8646, 0.9645], ["O", 0.7786, 0.5133, 0.7849], ["Be", 0.8611, 0.962, 0.6068], ["La", 0.6419, 0.5534, 0.9349], ["O", 0.0846, 0.2832, 0.9101], ["La", 0.1164, 0.2035, 0.6219], ["N", 0.6787, 0.0728, 0.969], ["La", 0.2688, 0.2488, 0.9403], ["O", 0.7801, 0.7372, 0.9045], ["La", 0.3282, 0.4166, 0.7456], ["N", 0.8311, 0.2649, 0.5896], ["O", 0.692, 0.2599, 0.6408], ["N", 0.8811, 0.0624, 0.6316], ["N", 0.4239, 0.2655, 0.749], ["O", 0.7383, 0.7214, 0.6604], ["La", 0.103, 0.8561, 0.6238], ["O", 0.8768, 0.8572, 0.7912], ["La", 0.5895, 0.9046, 0.9312], ["La", 0.6872, 0.2115, 0.689], ["La", 0.8961, 0.4365, 0.6206], ["O", 0.1681, 0.6149, 0.7906], ["O", 0.3566, 0.7858, 0.7229]]}, "definitions": "The barrier for holes is the channel's valence edge less the insulator's, and that for electrons is the insulator's conduction edge less the channel's. By our own rule, the glass's valence edge passes over one filled level for every 20 anions, which in oxides usually puts it 0.2 to 0.7 eV under the highest, and with nitrogen can put it further. Its conduction edge passes over up to as many empty levels that are spread over fewer than ten atoms.", "run_times": ["r²SCAN and HSE06 on the channel's crystal (4 atoms): 11 s on 16 vCPUs (Intel Xeon).", "melt, quench and vibrations of the glass with PET-MAD, 6 runs (95 atoms): 793 to 861 s each on 4 vCPUs (Intel Xeon).", "r²SCAN relaxation of the glass in the DFT code, 6 runs (95 atoms): 405 to 905 s each on 16 vCPUs (Intel Xeon).", "levels of the glass in the DFT code, once with HSE06 and twice with dielectric-dependent PBE0, 6 runs (95 atoms): 478 to 584 s each on 16 vCPUs (Intel Xeon).", "melt and quench of the insulator on the channel with PET-MAD, 10 runs (282 atoms): 1,206 to 2,234 s each on 16 vCPUs (AMD EPYC).", "r²SCAN relaxation of the stack in the DFT code, 10 runs (372 atoms): 878 to 3,690 s each on 16 vCPUs (Intel Xeon)."]}